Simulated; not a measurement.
{"subject": "CdTe with In on 3.12% of the Cd sites (4.5×10²⁰ cm⁻³)", "series": ["Dopants on 3.12% of the Cd sites of CdTe (4.5×10²⁰ cm⁻³)", "In on Cd in CdTe"], "host": {"name": "CdTe", "space_group": "F-43m", "conventional_vectors_ang": {"a": [6.517, 0.0, 0.0], "b": [0.0, 6.517, 0.0], "c": [0.0, 0.0, 6.517]}, "about": "Its lattice was relaxed beforehand in our DFT code, with r²SCAN+rVV10.", "conduction_edge_at": "Γ", "valence_edge_at": "Γ"}, "cell": {"about": "One neutral dopant in a periodic cell with the undoped lattice, so the dopants form an ordered array, all of them substitutional, with no pairs, clusters or compensating defects. It doesn't show whether so much can be dissolved, or how much of it would be active in a real sample. In particular, one neutral dopant can't form a negative DX centre by taking another's electron.", "formula": "Cd31Te32In", "nearest_dopants_apart_ang": 13.0, "vectors_ang": [[13.034, 0.0, 0.0], [0.0, 13.034, 0.0], [0.0, 0.0, 13.034]]}, "structure": {"method": "r²SCAN in VASP 6.6.1 (our patched build), on a k-mesh of 3×3×3, through Γ, with our own optimiser. PBEsol first relaxed 6 starts with no symmetry in a cell of 64 atoms: the dopant on its site, with its neighbours moved out or in, with a bond broken in either of two ways, and shaken. r²SCAN then relaxed the lowest few there, each with the symmetry that it nearly had, and the best once more with no symmetry and a bond stretched. A form with less symmetry is taken only if it's lower by about 0.03 eV. In r²SCAN, a dopant whose valence differs from the replaced atom's began with a moment, and unless one is given lost it, or was lower without it. A hybrid's own relaxation, which wasn't run, might trap a carrier that this leaves free.", "site": "Cd site, beside 4 Te", "point_group": "-43m", "keeps_the_site's_symmetry": true, "dopant's_move_ang": 0.0, "bonds_ang": ["Te 2.930", "Te 2.930", "Te 2.930", "Te 2.930"], "the_replaced_atom's_bonds_ang": ["Te 2.822", "Te 2.822", "Te 2.822", "Te 2.822"], "atoms_near_the_dopant_ang": ["In 0.000 0.000 0.000", "Te 1.692 1.692 1.692", "Te 1.692 -1.692 -1.692", "Te -1.692 1.692 -1.692", "Te -1.692 -1.692 1.692"]}, "lattice_strain": {"method": "r²SCAN in VASP 6.6.1 (our patched build): the doped cell's stress, less the undoped cell's and corrected for the plane waves' cutoff and the forces left on its atoms, over the host's stiffness. This is the strain that would free the cell, to first order, averaged over the dopant's orientations. It includes the free carriers' own effect. The bands below are at the undoped lattice, and the gap's further change is the undoped host's under this strain, in r²SCAN.", "known_error": "Against measured lattices, for 17 dopants in Si, Ge, diamond, GaAs, GaSb and two oxides, the median error in the strain over the dopants' density was 0.25 Å³, or 9%, with every sign right, which passed our check. In those oxides, Nb's in SrTiO₃ was 1% too large, and Sn's in In₂O₃ 37% too small. It has no layered host.", "mean_linear_strain_percent": 0.213, "linear_strain_over_the_dopants'_density_ang3": 4.72, "gap's_further_change_eV": -0.021}, "bands": {"method": "Each method is a self-consistent run in VASP 6.6.1 (our patched build) on the structure above, with a Gaussian smearing of 0.08 eV and no spin–orbit coupling. Our own script unfolds its orbitals by projecting them on the host's Bloch states. A doped cell's band edge is where most of the weight of the host's edge state has gone, so the dopant's own states may lie in the gap beyond it. Where the dopant splits degenerate states, an edge or valley is the mean of those that fold onto one k-point of the cell. Changes are from the same cell with no dopant, and an edge's own shift is against the mean potential at the cores of the host's atoms beyond the dopant's neighbours. A share on an atom is that of the weight within all the atoms' spheres. Carriers count as free where over half of their orbital (or 35%, if that gives a whole number of them) lies on the host's few states nearest the edge, or nearly all on its nearest dozen, and the edge itself holds some. Two filled orbitals that share one such state evenly count as one. The plane waves reach 330 eV, with the PAW files Cd_GW, In_d_GW and Te_GW. Levels are from the doped cell's valence edge, and their ranges are over the k-points that were run. The dopant's own are the states with over a quarter of their weight on it, within the energies that were looked at. For these levels, an edge that isn't well defined is taken as the undoped cell's, aligned by the potential at the cores, or, in a cell with no free carriers or partly filled band, as its lowest empty level, if that is higher.", "known_error": "Which of a dopant's carriers are bound, and its own levels, weren't checked against measurements, and one dopant in a cell can't be a mixture of charge states. Mo on 6.25% of In₂O₃'s In sites has no free electrons here in HSE06, though measured Mo-doped films have 2 to 5×10²⁰ cm⁻³. In our tests on F in ZnO and Al in Si, a cutoff of 620 eV with finer grids moved the meta-GGAs' change of gap, Fermi level and mass by at most 1%. For Al in 54 atoms of Si, a finer k-mesh moved HSE06's by 3%, 1% and under 1%. The array's shape matters. For 147 dopants in two shapes of cell, scaled to one concentration, r²SCAN's change of gap differed by a median of 0.012 eV (28% of it), and for one in ten by over 0.04 eV, or more than its own size.", "r²SCAN, a meta-GGA": {"k_mesh": "6×6×6, shifted off Γ", "spin": "It was started with a moment, and the array's moments are all parallel. An edge's level is the two spins' mean.", "outcome": "The dopant mixes so strongly with the host's conduction band that its electrons are neither clearly free nor clearly bound, so they are given no number, Fermi level or mass.", "moment_bohr_magnetons": {"cell": 0.67, "in_the_dopant's_sphere": 0.18, "in_its_neighbours'": 0.28}, "undoped_gap_eV": 1.208, "conduction_edge": {"note": "It isn't well defined, since the dopant spreads its weight over levels that lie well apart.", "split_in_the_majority_spin_between": [{"shift_eV": -0.179, "weight_percent": 81}, {"shift_eV": 0.434, "weight_percent": 18}]}, "valence_edge": {"shift_eV": -0.019, "weight_kept_percent": 99, "on_the_dopant_percent": 0.2, "minority_spin_over_majority_eV": 0.007}, "dopant's_own_levels": [{"shell": "s", "lies": "in the conduction band", "spin": "majority", "mean_eV": 1.61, "range_eV": [1.52, 1.66], "filled_percent": 80, "on_the_dopant_percent": 33}], "energies_looked_at_eV": [-1.1, 3.4]}, "TASK, a meta-GGA made for band gaps": {"k_mesh": "6×6×6, shifted off Γ", "spin": "It was started with a moment, and the array's moments are all parallel. An edge's level is the two spins' mean.", "outcome": "The dopant mixes so strongly with the host's conduction band that its electrons are neither clearly free nor clearly bound, so they are given no number, Fermi level or mass.", "moment_bohr_magnetons": {"cell": 0.97, "in_the_dopant's_sphere": 0.17, "in_its_neighbours'": 0.38}, "undoped_gap_eV": 1.981, "conduction_edge": {"note": "It isn't well defined, since the dopant spreads its weight over levels that lie well apart.", "split_in_the_majority_spin_between": [{"shift_eV": -0.459, "weight_percent": 44}, {"shift_eV": 0.221, "weight_percent": 53}]}, "valence_edge": {"shift_eV": -0.011, "weight_kept_percent": 100, "on_the_dopant_percent": 0.2, "minority_spin_over_majority_eV": 0.011}, "gap_between_the_cell's_filled_and_empty_bands_at_the_k_points_run_eV": 0.004, "impurity_bands_in_the_gap": [{"spin": "majority", "mean_eV": 1.82, "range_eV": [1.53, 1.87], "filled_percent": 99, "on_the_dopant_percent": 27, "on_its_neighbours_percent": 53, "can_hold_electrons": 1}], "dopant's_own_levels": [{"shell": "s", "lies": "in the gap", "spin": "majority", "mean_eV": 1.82, "range_eV": [1.74, 1.87], "filled_percent": 99, "on_the_dopant_percent": 27}], "energies_looked_at_eV": [-1.1, 4.1]}, "LAK, a meta-GGA made for gaps and bonding": {"k_mesh": "6×6×6, shifted off Γ", "spin": "It was started with a moment, and the array's moments are all parallel. An edge's level is the two spins' mean.", "outcome": "The dopant mixes so strongly with the host's conduction band that its electrons are neither clearly free nor clearly bound, so they are given no number, Fermi level or mass.", "moment_bohr_magnetons": {"cell": 0.89, "in_the_dopant's_sphere": 0.2, "in_its_neighbours'": 0.35}, "undoped_gap_eV": 1.41, "conduction_edge": {"note": "It isn't well defined, since the dopant spreads its weight over levels that lie well apart.", "split_in_the_majority_spin_between": [{"shift_eV": -0.238, "weight_percent": 71}, {"shift_eV": 0.349, "weight_percent": 28}]}, "valence_edge": {"shift_eV": -0.015, "weight_kept_percent": 100, "on_the_dopant_percent": 0.2, "minority_spin_over_majority_eV": 0.009}, "gap_between_the_cell's_filled_and_empty_bands_at_the_k_points_run_eV": -0.339, "dopant's_own_levels": [{"shell": "s", "lies": "in the conduction band", "spin": "majority", "mean_eV": 1.65, "range_eV": [1.56, 1.7], "filled_percent": 93, "on_the_dopant_percent": 31}], "energies_looked_at_eV": [-1.1, 3.5], "notes": ["The cell's own gap is negative, as its filled and empty bands overlap."]}, "no_result": {"HSE06": "It wasn't run in this cell."}}, "run_times": ["PBEsol relaxation of a doped cell in VASP, 6 runs (64 atoms): 350 to 1,005 s each on 8 vCPUs (AMD EPYC, Intel Xeon).", "r²SCAN relaxation of a doped cell in VASP, 2 runs (64 atoms): 793 to 4,594 s each on 32 vCPUs (Intel Xeon).", "r²SCAN stress of the doped cell in VASP (64 atoms): 3,299 s on 32 vCPUs (AMD EPYC).", "r²SCAN stress of the undoped cell in VASP (64 atoms): 1,179 s on 32 vCPUs (AMD EPYC).", "r²SCAN bands of the doped cell in VASP (64 atoms): 1,732 s on 32 vCPUs (AMD EPYC).", "r²SCAN bands of the undoped cell in VASP (64 atoms): 1,055 s on 32 vCPUs (AMD EPYC).", "TASK bands of the doped cell in VASP (64 atoms): 1,989 s on 32 vCPUs (AMD EPYC).", "TASK bands of the undoped cell in VASP (64 atoms): 885 s on 32 vCPUs (AMD EPYC).", "LAK bands of the doped cell in VASP (64 atoms): 2,601 s on 32 vCPUs (AMD EPYC).", "LAK bands of the undoped cell in VASP (64 atoms): 1,441 s on 32 vCPUs (AMD EPYC)."]}